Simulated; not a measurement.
{"formula": "Li2O2", "space_group": "P-62m", "property": "band gap under pressure", "method": {"name": "r²SCAN, from cells of slightly less and more volume with the shape and atoms relaxed, at 0 K", "program": "dft", "known_error": "In our tests of r²SCAN on nine mostly stiff crystals without moments, the gap's dE/d ln V was on average 1.0 eV from the measured one and its dE/dP 7 meV per GPa, though a soft crystal's error per GPa can be many times that."}, "notes": ["The remaining notes are on the crystal's structure and ground state.", "The gap in r²SCAN is typically 20 to 30% too narrow, by our tests."], "caution": "Some of these results are doubtful; see the notes after them.", "structure": {"cell": {"a": 5.306, "c": 3.953}, "sites": [["Li", "3f", 0.311, 0, 0], ["Li", "3g", 0.6449, 0, 0.5], ["O", "2e", 0, 0, 0.3097], ["O", "4h", "1/3", "2/3", 0.1917]], "relaxed_in": "r²SCAN", "starting_structure": "a guess, made by putting other elements into another crystal's structure, and relaxing or resizing it with learned potentials"}, "values": {"gap_slope_with_pressure_meV_per_GPa": 5.7, "gap_slope_with_log_volume_eV": -0.47, "least_direct_gap_slope_with_log_volume_eV": -1.89, "hydrostatic_bulk_modulus_GPa": 82.1}, "measured": ["Measured on Li2O2 (P63/mmc): bulk modulus 94.77 GPa (powder, synchrotron XRD in a diamond anvil cell to 57 GPa)."], "ground_state": {"method": "r²SCAN", "program": "dft", "energy_above_hull_meV_per_atom": 14, "band_gap_eV": 2.61, "magnetic_order": "none"}, "notes_on_the_results": {"notes": ["With 2% less and more volume (steps of 0.02 in ln V), and the shape and atoms relaxed, the pressure changes by +1.71 and −1.57 GPa, which is a bulk modulus of 82.1 GPa. Each 1% of volume changes a by 0.35% and c by 0.31%.", "The r²SCAN gap changes by +10 meV when squeezed and by −9 meV when stretched, so dE/d ln V is −0.47 eV and dE/dP is 5.7 meV per GPa.", "The least direct gap changes by +38 meV when squeezed and by −37 meV when stretched, so its dE/d ln V is −1.89 eV and its dE/dP is 23.0 meV per GPa.", "A slope of under 1 eV in the volume is within the method's error, so even its sign is unsure.", "The remaining notes are on the crystal's structure and ground state.", "The crystal lies 14 meV per atom above another structure of this formula, one from the Materials Project in space group P6_3/mmc."]}, "run_times": {"this_property": ["r²SCAN relaxation in a fixed cell, 5 runs (12 atoms, 490 k-points): from 6 s (2 steps) to 8 s (1 step) on 16 vCPUs (AMD EPYC), summing to 37 s.", "r²SCAN single point with band energies, 3 runs (12 atoms, 150 k-points, bands at 35 k-points): 6 to 7 s each on 4 vCPUs (AMD EPYC), summing to 20 s.", "Together these used 11 vCPU-minutes."]}}